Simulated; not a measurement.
{"formula": "Cu7Al3", "space_group": "C2/m", "property": "orbital make-up of the electronic states", "method": {"name": "r²SCAN, with Löwdin's projections of the states", "program": "our DFT code", "known_error": "In our tests on 61 crystals, our DFT code and VASP agreed within 0.05 eV on a centre and 1 point on a share nine times in ten, but another choice of orbitals often changes a share by 10 to 60% of itself, and typically moves a centre by 0.1 eV, or by 0.3 for an early metal's d and 0.7 for a metal's p."}, "notes": ["Our DFT code projects the states on free atoms' orbitals, made orthogonal by Löwdin's method, and our own script averages over energy, so counts and shares are approximate.", "A shell's centre is the mean energy of the middle 80% of its filled states, over all its element's atoms, and its marks are the means around their 10% and 90% points. Its count includes its share of the bonds, so a formally empty shell has one too.", "Energies are from the Fermi level, and states are counted down to −12 eV, or −17 for Al 3p. A shell may have gaps between its marks, so its centre is a mean and needn't be a level. Weight in a distant band can pull a mark far out, and the centre too.", "Densities of states are of both spins, and are converged to about 5%, except beside narrow peaks and in dips. Those at the Fermi level are averaged over about 0.1 eV, so beside a steep edge they take in its tail.", "The rest of the states lies in shells that aren't named, such as most elements' outer s, or in no orbital, as between the atoms. Most metals' empty p shells aren't projected on, so their neighbours' counts and shares take in part of that weight."], "values": {"filled_shells": {"Cu 3d": {"electrons_per_atom": 9.7, "centre_eV": -3.66, "lower_mark_eV": -5.0, "upper_mark_eV": -2.5}, "Al 3p": {"electrons_per_atom": 2.7, "centre_eV": -4.2, "lower_mark_eV": -8.0, "upper_mark_eV": -0.7}}, "states_at_the_fermi_level_per_eV_per_atom": 0.25, "mean_states_per_eV_per_atom_in_ranges_from_the_fermi_level": {"−1.5 to 0 eV": 0.32, "−0.3 to 0 eV": 0.26, "0 to 0.3 eV": 0.25, "0 to 1.5 eV": 0.22}, "shares_at_the_fermi_level_percent": {"Al 3p": 46, "Cu 3d": 23, "the rest": 32}, "states_at_the_fermi_level_per_eV_per_atom_of_its_element": {"Cu 3d": 0.081, "Al 3p": 0.38}}, "structure": {"cell": {"a": 13.208, "b": 3.75, "c": 5.125, "beta": 105.23}, "sites": [["Cu", "2a", 0, 0, 0], ["Cu", "4i", 0.2007, 0, 0.6086], ["Cu", "4i", 0.3987, 0, 0.1939], ["Cu", "4i", 0.4019, 0, 0.6952], ["Al", "2c", 0, 0, 0.5], ["Al", "4i", 0.1965, 0, 0.1135]], "relaxed_in": "r²SCAN", "starting_structure": "a calculated one from the Alexandria database"}, "ground_state": {"method": "r²SCAN", "program": "our DFT code", "energy_above_hull_meV_per_atom": 25, "magnetic_order": "none"}, "notes_on_the_results": {"notes": ["Within 1.5 eV of the Fermi level the density of states, per eV and atom and averaged over about 0.1 eV, is highest (0.39) at −1.40 eV. Within 1.5 eV of the Fermi level it is lowest (0.18) at +1.20 eV.", "The remaining notes are on the crystal's structure and ground state.", "Another structure of this formula, one built by analogy with a form of Cu₇In₃, in space group P-1, lies 13 meV per atom below the crystal."]}, "run_times": {"this_property": ["Our DFT code, r²SCAN single point with density of states (10 atoms, 700 k-points, 4,212-point k-mesh for the density of states): 56 s on 16 vCPUs (AMD EPYC)."]}}